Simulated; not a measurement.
{"formula": "La2CoFeO6", "space_group": "R-3", "property": "lattice thermal conductivity", "of": {"temperature_K": 300}, "method": {"name": "the phonons' Boltzmann equation with three-phonon, four-phonon and isotope scattering but none by spins, and wave-like tunnelling between branches, on forces from r²SCAN+U", "program": "The DFT code, phono3py 4.13 and FourPhonon 1.3, with our own scripts for the force constants", "known_error": "In our test of r²SCAN near 300 K on 44 crystals that are bonded in three dimensions, it lay typically 13% above single crystals' measured values and 50% above polycrystals', and one in ten was off by a factor of 2. None of those was a metal or a magnet, or held hydrogen."}, "notes": ["The crystal is taken as perfectly ordered, and any mixing of its elements on one kind of site, as in a solid solution, would usually lower the conductivity, and greatly if their masses differ widely.", "The conductivity is a mean over directions, for the perfect lattice as it is at 0 K, whether or not that survives to this temperature.", "The force constants were fitted to the forces in 142 randomly displaced supercells, with Born charges found by perturbation theory with PBEsol+U, on the crystal as relaxed in that, with a U of 3.32 eV on Co and 3.5 eV on Fe.", "The forces are those of the ferromagnetic state that was calculated, at 0 K. Heat that the spins carry is left out, and so is their scattering of phonons. That scattering would lower the lattice's part, above all where the spins are disordered. In our test at 300 K, MnF₂, MnO and MnTe, and NiO and Fe₂O₃ with a U, came out at 0.7 to 1.4 times their measured conductivities, but Cr₂O₃ at 3.4 times.", "The strongest bonds set the cubic forces' share, which says little of a loosely held atom.", "The carriers' medians are weighted by the heat that each mode carries, and that of the free path needn't be the product of the other two. These medians follow whichever modes still carry the heat, so more scattering can raise them.", "Branches are counted from the lowest at each wavevector.", "The phonons' mesh has 1,215 wavevectors, and a listed mode's share of the heat is that of all its equivalent wavevectors together. The modes nearest Γ also stand for the longer waves that the mesh misses, so their shares, and those of the lowest frequencies, depend on the mesh. The four-phonon rates are sampled at random, so the lifetime and share of a mode that is scattered mostly that way can be far off.", "Tunnelling between branches is in the conductivity, and is left out of the shares of the heat and of the medians.", "The heat capacity and the diffusivity too are the vibrations' alone.", "Wavevectors q are in the reciprocal axes of the conventional cell.", "The remaining notes are on the crystal's structure and ground state.", "In our tests on oxides, the gap in r²SCAN with a U missed measured ones by 0.5 eV on average, and was about as often too wide as too narrow.", "r²SCAN+U can choose the wrong magnetic order, or give one to a crystal that really has none."], "values": {"conductivity_W_per_m_K": 3.2, "conductivity_by_axis_W_per_m_K": {"a": 3.1, "b": 3.1, "c": 3.6}, "isotopically_pure_conductivity_W_per_m_K": 3.2, "conductivity_in_100_nm_grains_W_per_m_K": 2.8, "conductivity_by_axis_within_one_100_nm_grain_W_per_m_K": {"a": 2.7, "b": 2.7, "c": 3.1}, "frequency_below_which_heat_is_carried_in_100_nm_grains_cm-1": {"50%": 99, "90%": 336}, "percent_of_heat_by_the_lowest_three_branches_in_100_nm_grains": 49, "lattice_thermal_diffusivity_mm2_per_s": 1.1, "isochoric_heat_capacity_MJ_per_m3_K": 2.86, "heat_carriers": {"median_free_path_nm": 5.8, "median_speed_km_per_s": 2.7, "median_lifetime_ps": 2.7, "percent_of_heat_capacity_that_carries_half_the_heat": 2.3}, "frequency_below_which_heat_is_carried_cm-1": {"50%": 83, "90%": 323}, "percent_of_heat_by_frequency_cm-1": {"0 to 50": 25, "50 to 100": 32, "100 to 150": 9, "150 to 200": 7, "200 to 250": 8, "250 to 300": 7, "300 to 350": 4, "350 to 400": 3, "over 400": 5}, "percent_of_heat_by_branch": {"1": 18, "2": 28, "3": 9, "4": 4, "5": 2, "6": 4, "7 to 30": 34}, "modes_that_carry_the_most_heat": [{"branch": 2, "at": "q = (1/9, 0, 0)", "equivalent_wavevectors": 6, "frequency_cm-1": 29, "speed_km_per_s": 3.6, "lifetime_ps": 21, "percent_of_heat": 3.5}, {"branch": 1, "at": "q = (1/9, 0, 0)", "equivalent_wavevectors": 6, "frequency_cm-1": 26, "speed_km_per_s": 3.5, "lifetime_ps": 14, "percent_of_heat": 2.2}, {"branch": 2, "at": "q = (0, 1/9, 1/5)", "equivalent_wavevectors": 6, "frequency_cm-1": 34, "speed_km_per_s": 3.5, "lifetime_ps": 17, "percent_of_heat": 2.1}, {"branch": 2, "at": "q = (1/9, 0, 1/5)", "equivalent_wavevectors": 6, "frequency_cm-1": 33, "speed_km_per_s": 3.4, "lifetime_ps": 15, "percent_of_heat": 1.8}, {"branch": 3, "at": "q = (1/9, 0, 1/5)", "equivalent_wavevectors": 6, "frequency_cm-1": 59, "speed_km_per_s": 5.9, "lifetime_ps": 4.6, "percent_of_heat": 1.7}, {"branch": 3, "at": "q = (1/9, 0, 0)", "equivalent_wavevectors": 6, "frequency_cm-1": 48, "speed_km_per_s": 5.6, "lifetime_ps": 4.2, "percent_of_heat": 1.7}, {"branch": 3, "at": "q = (0, 0, 1/5)", "equivalent_wavevectors": 2, "frequency_cm-1": 33, "speed_km_per_s": 6.5, "lifetime_ps": 12, "percent_of_heat": 1.4}, {"branch": 1, "at": "q = (0, 1/9, 1/5)", "equivalent_wavevectors": 6, "frequency_cm-1": 33, "speed_km_per_s": 3.4, "lifetime_ps": 12, "percent_of_heat": 1.4}], "heat_capacity_weighted_anharmonic_linewidth_percent_of_frequency": 2.9, "cubic_forces_at_classical_thermal_displacements_percent_of_harmonic": 14, "four_phonon_percent_of_heat_carrying_phonons_scattering": 16, "tunnelling_percent_of_conductivity": 13}, "structure": {"cell": {"a": 5.506, "c": 13.234}, "sites": [["La", "6c", 0, 0, 0.2491], ["Co", "3a", 0, 0, 0], ["Fe", "3b", 0, 0, 0.5], ["O", "18f", 0.0061, 0.4447, 0.7491]], "relaxed_in": "r²SCAN+U (U = 2.3 eV on Co and 2.5 eV on Fe)", "starting_structure": "a calculated one from the Open Quantum Materials Database"}, "ground_state": {"method": "r²SCAN+U", "program": "dft", "energy_above_hull_meV_per_atom": 0, "magnetic_order": "ferromagnetic"}, "notes_on_the_results": {"notes": ["The conductivity would be 20% higher without four-phonon scattering, and 2% lower in the relaxation-time approximation.", "Our own correction for the longest sound waves, which phono3py's mesh samples poorly, gives 7% of the conductivity.", "The grains' walls are taken to scatter every phonon. The conductivity in grains includes 0.42 W/(m K) of tunnelling, which was calculated again with the walls' scattering added to the modes' widths. The values by axis within one grain include tunnelling.", "Tunnelling isn't calculated again for the mean values without four-phonon scattering and with one isotope of each element, but is held at 0.41 W/(m K).", "By the fitted force constants, the lowest optical mode at Γ is 55 cm⁻¹, with 84% of its kinetic energy on O and 16% on La; and the lowest mode of the waves that double the cell, at q = (0, 1/2, 1), is 66 cm⁻¹, with 73% of its kinetic energy on La and 27% on O. A mode can be low because its atoms are heavy, so these shares needn't show which atom is held most loosely.", "A separate calculation of its harmonic spectrum, by frozen waves, found no imaginary mode at its own wavevectors."]}, "run_times": {"this_property": ["Drawing of randomly displaced supercells: 1 s on 4 vCPUs (Intel Xeon).", "r²SCAN+U single point, 110 runs (spin-polarised): from 15 s (40 atoms, 9 k-points) to 56 s (50 atoms, 16 k-points) on 16 vCPUs (AMD EPYC), summing to 51 min.", "r²SCAN+U single point, 36 runs (30 atoms, spin-polarised): from 38 s (9 k-points) to 64 s (12 k-points) on 4 vCPUs (AMD EPYC), summing to 31 min.", "PBEsol+U single point (10 atoms, 80 k-points, spin-polarised): 11 s on 4 vCPUs (AMD EPYC).", "PBEsol+U relaxation, 2 runs (10 atoms, spin-polarised): 12 s (80 k-points, 7 steps) and 17 s (7×7×7 k-mesh, 2 steps) on 16 vCPUs (AMD EPYC).", "PBEsol+U single point with band energies, 2 runs (10 atoms, 7×7×7 k-mesh, spin-polarised): 17 s (bands at 87 k-points) and 23 s (bands at 264 k-points) on 16 vCPUs (AMD EPYC).", "PBEsol+U DFPT permittivity and Born charges with their ground state (10 atoms, 5×5×5 k-mesh, further k-points of its own for the field's response, spin-polarised): 51 s on 16 vCPUs (AMD EPYC).", "phono3py and FourPhonon, phonon Boltzmann transport with three-phonon scattering and randomly sampled four-phonon processes, after a fit of force constants to given forces (10 atoms, 1,215 three-phonon q-points): 6.1 min on 16 vCPUs (AMD EPYC).", "Together these used 18 vCPU-hours."]}}